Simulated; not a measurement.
{"formula": "HfS2", "space_group": "R-3m", "property": "point defect", "of": {"defect": "interstitial H"}, "method": {"name": "r²SCAN+rVV10 supercell at one k-point, searched from several starting structures in PBEsol, corrected for its size, and set against HSE06's band edges", "program": "VASP 6.6.1, with our DFT code for the band edges and the permittivity, and pydefect 0.10.1 for the correction", "known_error": "Hydrogen's levels were 0.07 eV from measured ones on average in eight semiconductors; formation energies were 0.5 eV off for Schottky and Frenkel pairs, nearly all in halides, and a like calculation of neutral oxygen vacancies was 0.8 eV off."}, "notes": ["Charges from +1 to −1 were calculated, in a supercell of 48 atoms whose images lie 9.6 Å apart. There, at one mean-value k-point, away from Γ, VASP relaxed 13 defect structures with PBEsol, and then, with r²SCAN+rVV10, the best at each charge that the defect held. A relaxation stops, often at its first step in the second functional, once it is predicted to gain under 4 meV more in the first or 8 meV in the second, and that gain is counted. One that runs out of steps may have up to 50 meV left. The size correction (after Kumagai and Oba) uses a static permittivity of 5 to 36 by axis.", "The remaining notes are on the crystal's structure and ground state.", "The gap in r²SCAN+rVV10 is typically 20 to 30% too narrow, by our tests."], "caution": "Some of these results are doubtful; see the notes after them.", "structure": {"cell": {"a": 3.632, "c": 35.655}, "sites": [["Hf", "6c", 0, 0, 0.0824], ["S", "6c", 0, 0, 0.2106], ["S", "6c", 0, 0, 0.3755]], "relaxed_in": "r²SCAN+rVV10", "starting_structure": "a calculated one from the Alexandria database"}, "values": {"host_band_gap_eV": 1.82, "stable_charges": [1, -1], "further_charges_may_be_stable": true, "transition_levels": [{"charges": "+1/-1", "above_valence_band_eV": 1.79, "below_conduction_band_eV": 0.03}], "formation_energy_with_fermi_level_at_valence_band_top_eV": {"+1": -0.08, "-1": 3.5}, "formation_energy_with_fermi_level_in_mid_gap_eV": 0.83, "growth_for_these_energies": {"favours_the_defect": "most", "chemical_potentials_from_elements_at_0_K_eV": {"H": -0.71}, "in_equilibrium_with": ["H₂ gas at 1000 K and 1 bar"]}}, "ground_state": {"method": "r²SCAN+rVV10", "program": "our DFT code", "energy_above_hull_meV_per_atom": 0, "magnetic_order": "none"}, "notes_on_the_results": {"notes": ["Aligned by the mean electrostatic potential, HSE06's valence-band top lies 0.31 eV below r²SCAN+rVV10's, and its conduction-band bottom 0.19 eV above r²SCAN+rVV10's, whose gap is 1.32 eV with the supercell's settings. These values leave out spin–orbit coupling, which hardly changes the ground state's gap. Unless it is said below, a deep level stays put while those edges move, so its depth changes by that edge's shift.", "The level (+1/−1) takes more than one electron at once, but there the charge 0 lies 0.01 eV higher by a hydrogen-like estimate, so near that a negative U isn't shown.", "At a charge of +1, it has 1 S at 1.33 Å. At a charge of −1, it has 3 Hf at 2.02 Å and 4 S at 2.38 to 2.42 Å.", "H₂ is taken as no richer than at 1000 K and 1 bar, and all else is at 0 K. Steam and hydrogen's other gaseous compounds are counted only as solids at 0 K, so in a crystal that hydrogen reduces easily the true formation energy is higher. With the Fermi level less than 0.08 eV above the valence-band top its energy is below zero, so it would form until it had pushed the Fermi level back.", "The level (+1/−1) lies so near the conduction-band bottom that the charge −1 may not be stable. Only its likeliest places were calculated, so a lower one may have been missed. Only the nearest neighbours are listed, so longer bonds may be left out."]}, "run_times": {"this_property": ["Our DFT code, r²SCAN single point, 2 runs (6 atoms): 6 s (100 k-points) and 9 s (338 k-points) on 4 vCPUs (AMD EPYC).", "Our DFT code, r²SCAN single point with band energies, 4 runs (6 atoms): from 6 s (100 k-points, bands at 39 k-points) to 9 s (100 k-points, bands at 61 k-points) on 4 vCPUs (AMD EPYC), summing to 29 s.", "Our DFT code, HSE06 single point with band energies, 2 runs (6 atoms, 128 k-points): 23 s (bands at 1 k-point) and 40 s (bands at 2 k-points) on 16 vCPUs (AMD EPYC).", "Our DFT code, r²SCAN DFPT Γ-point phonons, permittivity and Born charges with their ground state (6 atoms, 128 k-points, further k-points of its own for the field's response): 25 s on 16 vCPUs (AMD EPYC).", "pydefect, finite-size charge corrections, 14 runs: 2 to 3 s each on 4 vCPUs (AMD EPYC), summing to 35 s.", "Its runs, timed or not, include those on the perfect crystal, and any on an element, but not those behind its hull of competing phases."]}}